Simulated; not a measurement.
{"formula": "Zn3P2S8", "space_group": "P-4n2", "property": "point defect", "of": {"defect": "Zn on S's site", "site": ["S", "8i", 0.0235, 0.7485, 0.8622]}, "method": {"name": "r²SCAN supercell at one k-point, searched from several starting structures in PBEsol, corrected for its size, and set against HSE06's band edges", "program": "VASP 6.6.1, with our DFT code for the band edges and the permittivity, and pydefect 0.10.1 for the correction"}, "notes": ["Charges from +4 to −4 were calculated, in a supercell of 52 atoms whose images lie 11.1 Å apart. There, at one mean-value k-point, away from Γ, VASP relaxed 32 defect structures with PBEsol, and then, with r²SCAN, the best at each charge that the defect held. A relaxation stops, often at its first step in the second functional, once it is predicted to gain under 4 meV more in the first or 8 meV in the second, and that gain is counted. One that runs out of steps may have up to 50 meV left. The size correction (after Kumagai and Oba) uses a static permittivity of 8.0 to 9.2 by axis.", "The remaining notes are on the crystal's structure and ground state.", "The gap in r²SCAN is typically 20 to 30% too narrow, by our tests."], "caution": "Some of these results are doubtful; see the notes after them.", "values": {"host_band_gap_eV": 3.46, "stable_charges": null, "transition_levels": [{"charges": "+2/0", "above_valence_band_eV": 2.2, "below_conduction_band_eV": 1.25}, {"charges": "0/-1", "above_valence_band_eV": 2.63, "below_conduction_band_eV": 0.83}, {"charges": "-1/-2", "above_valence_band_eV": null, "below_conduction_band_eV": null}], "formation_energy_with_fermi_level_at_valence_band_top_eV": {"+4": 0.49, "+3": 0.03, "+2": 0.01, "+1": 2.26, "0": 4.41, "-1": 7.04, "-2": null}, "formation_energy_with_fermi_level_in_mid_gap_eV": 3.46, "growth_for_these_energies": {"favours_the_defect": "most", "chemical_potentials_from_elements_at_0_K_eV": {"Zn": -1.82, "S": -0.14}, "in_equilibrium_with": ["solid ZnS from the Materials Project", "solid Zn₄(P₂S₆)₃ from the Materials Project"]}, "opposite_growth": {"chemical_potentials_from_elements_at_0_K_eV": {"Zn": -1.99, "S": 0.0}, "in_equilibrium_with": ["elemental S", "solid Zn₄(P₂S₆)₃ from the Materials Project"], "adds_to_formation_energy_eV": 0.31}, "unpaired_electrons": {"+2": 0, "0": 0, "-1": 1, "-2": 0}, "capture_of_a_carrier": {"charge_before": 0, "captures": "hole", "zero_phonon_line_eV": 2.15, "relaxation_energy_eV": 1.39, "mean_phonon_energy_meV": null, "huang_rhys_factor": null, "classical_barrier_to_nonradiative_capture_eV": null, "emission_peak_if_radiative_eV": 0.76, "emission_width_at_300_K_eV": 0.64}}, "structure": {"cell": {"a": 7.833, "c": 9.096}, "sites": [["Zn", "2a", 0, 0, 0], ["Zn", "4h", 0, 0.5, 0.0154], ["P", "4f", 0.2423, 0.2577, 0.25], ["S", "8i", 0.0235, 0.7485, 0.8622], ["S", "8i", 0.0312, 0.237, 0.3749]], "relaxed_in": "r²SCAN", "starting_structure": "a measured one from the Crystallography Open Database"}, "ground_state": {"method": "r²SCAN", "program": "our DFT code", "energy_above_hull_meV_per_atom": 0, "magnetic_order": "none"}, "notes_on_the_results": {"notes": ["Aligned by the mean electrostatic potential, HSE06's valence-band top lies 0.44 eV below r²SCAN's, and its conduction-band bottom 0.30 eV above r²SCAN's, whose gap is 2.72 eV with the supercell's settings. Unless it is said below, a deep level stays put while those edges move, so its depth changes by that edge's shift.", "The level (+2/0) takes more than one electron at once, but there the charge +1 lies 0.05 eV higher, so near that a negative U isn't shown.", "At a charge of −3, with one unpaired electron and 64% of the atoms' spin on three Zn, it has 1 P at 2.34 Å and 2 Zn at 2.36 to 2.38 Å, where S had 1 P at 2.10 Å and 2 Zn at 2.34 to 2.40 Å, and 2 S atoms have moved 0.8 Å towards the defect's site. At a charge of −1, with one unpaired electron and 65% of the atoms' spin on three Zn, it has 1 P at 2.30 Å and 2 Zn at 2.35 Å, where S had 1 P at 2.10 Å and 2 Zn at 2.34 to 2.40 Å. At a charge of 0, it has 1 P at 2.36 Å and 2 Zn at 2.40 to 2.79 Å, where S had 1 P at 2.10 Å and 2 Zn at 2.34 to 2.40 Å, and lies 0.3 Å off the site. At a charge of +2, it has 4 S at 2.27 to 2.36 Å, where S had 1 P at 2.10 Å and 2 Zn at 2.34 to 2.40 Å (of which 2 Zn are now 5.00 to 5.40 Å away and 1 P is now 3.58 Å away), and lies 3.8 Å off the site.", "At a charge of +4 it or the atoms near it can rearrange, but the best such structure that was found misses being stable by 0.49 eV where it comes nearest: it has 4 S at 2.31 to 2.43 Å, where S had 1 P at 2.10 Å and 2 Zn at 2.34 to 2.40 Å (of which 2 Zn are now 5.14 to 5.31 Å away and 1 P is now 3.76 Å away), and lies 3.8 Å off the site, and 2 Zn atoms have moved 0.7 to 0.8 Å away from the defect's site.", "At a charge of 0 the defect can capture a hole from the valence-band top, which frees 2.15 eV. The atoms then rearrange, by 32.8 amu^½ Å in mass-weighted distance, and give 1.39 eV to phonons, so the emission peaks at 0.76 eV. Of that relaxation, 0.14 eV is the correction for the cell's size, mostly for the ions' polarisation beyond it. The motion and its forces are only those within the cell. An atom moves by 1.5 Å or more, so that distance is too long if a like site lies nearer. By the forces that set off that motion, the phonons' mean energy is 16 meV, and so the Huang–Rhys factor is 84. That makes the band 0.36 eV wide at half its height in the cold, and 0.64 eV at 300 K. The two states' parabolas cross 0.10 eV up, which is the classical barrier to capture without light. Any error in HSE06's gap passes into these energies. This capture is at the level (+1/0), 2.15 eV above the valence-band top and 1.31 eV below the conduction-band bottom. That isn't among the levels above, since the state at a charge of +1 misses being stable by 0.05 eV where it comes nearest. In that state, with one unpaired electron and 85% of the atoms' spin on two S and one P, it has 4 S at 2.30 to 2.37 Å, where S had 1 P at 2.10 Å and 2 Zn at 2.34 to 2.40 Å (of which 2 Zn are now 4.80 to 5.08 Å away and 1 P is now 3.62 Å away), and lies 4.0 Å off the site, and one Zn atom has moved 1.0 Å away from the defect's site. One pair of parabolas doesn't describe so long a move, so the phonons' energy, the Huang–Rhys factor and the barrier can't be trusted. The hole is taken from its band's edge, though by this method it first traps itself in this crystal, by 0.15 eV, which would lower the zero-phonon line by as much. In our tests in GaN, this method's emission peaks were 0.15 to 0.9 eV too low.", "At a charge of 0 and −4 at least one starting structure didn't settle, or rearranged the whole cell, and is left out. It didn't settle on every site, so a lower one may have been missed.", "At a charge of −3, but for the move of the conduction-band bottom to HSE06's, electrons are bound hardly more deeply than in the perfect crystal, if at all, and may lie on the host. So that charge isn't counted. The closed shell at a charge of −2 came out unstable beside a stable open one, from whose structure it wasn't started. So a lower form or spin of it may have been missed, and its energy and levels aren't settled. A separate search, for the crystal's doping limits, found this defect lower, with a formation energy at the valence-band top of 9.65 eV at a charge of −2 and 15.60 eV at −4, though perhaps on another site. So a stable charge or a level may be missing or wrong here. Whether a charge more negative than −2 is stable isn't known, since that turns on an energy that this method can't give.", "These numbers aren't settled, and are only for information. The charges that came out stable are +2, 0, −1 and −3. With the Fermi level at the valence-band top, the formation energy came out at 10.50 eV at a charge of −2, 12.77 eV at −3 and 16.43 eV at −4. Counted from the valence-band top, the runs put the level (−1/−3) at 2.87 eV.", "The size correction reaches 2.5 eV, so the energy at a charge of +4 is less sure. Its structure at a charge of −2 isn't described here, and may differ by bonds that are broken or made. At a charge of +2 it has moved so far that it is really an interstitial beside a vacancy. Only the nearest neighbours are listed, so longer bonds may be left out. HSE06 often makes so wide a gap too narrow, by a few tenths of an eV or, in the widest, by over 2 eV, so levels may lie further from one edge or both than is given, and one just inside the true gap may be missed. The edges' error also passes into the formation energies of charged states, and of those with a shallow or localised carrier."], "on_the_method": {"known_error": "This sort of defect wasn't checked systematically, but donors' levels deeper than 0.1 eV were 0.4 eV from measured ones on average, and anion vacancies' 0.6 eV; formation energies were 0.5 eV off for Schottky and Frenkel pairs, nearly all in halides, and a like calculation of neutral oxygen vacancies was 0.8 eV off."}}, "run_times": {"this_property": ["Our DFT code, r²SCAN single point (26 atoms, 3×3×3 k-mesh): 17 s on 4 vCPUs (AMD EPYC).", "Our DFT code, HSE06 single point with band energies (26 atoms, 3×3×3 k-mesh, bands at 1 k-point): 2.6 min on 16 vCPUs (AMD EPYC).", "Our DFT code, r²SCAN single point with band energies (26 atoms, 32 k-points, bands at 4 k-points): 17 s on 4 vCPUs (AMD EPYC).", "Our DFT code, r²SCAN DFPT Γ-point phonons, permittivity and Born charges with their ground state (26 atoms, 36 k-points, further k-points of its own for the field's response): 1.7 min on 16 vCPUs (AMD EPYC).", "pydefect, finite-size charge corrections, 38 runs: 2 to 3 s each on 4 vCPUs, summing to 85 s.", "Its runs, timed or not, include those on the perfect crystal, and any on an element, but not those behind its hull of competing phases."]}}